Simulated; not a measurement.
{"formula": "Pd6InTe2", "space_group": "P-62m", "property": "electric field gradients and quadrupole couplings", "method": {"name": "r²SCAN", "program": "our DFT code", "known_error": "In our tests on 74 crystals, 83 quadrupole couplings of various elements lay typically 10% from the measured ones, and within 25% four times in five, though small ones can be far off."}, "notes": ["The gradients are for atoms at rest. Vzz is the tensor's principal value of largest size. A coupling is the size of eQVzz/h, for the isotope's tabulated quadrupole moment Q (Stone, IAEA, INDC(NDS)-0833, 2021). A site's number counts its element's sites in the structure's order.", "Spin–orbit coupling is left out, which can move the gradients at and beside In and Te. In our tests it moved some heavy elements' by next to nothing, and Bi's in Bi₂Se₃ by over half."], "caution": "Some of these results are doubtful; see the notes after them.", "values": {"sites": {"Pd1": {"Vzz_1e21_V_per_m2": -1.47, "asymmetry": 0.47, "isotope": "105Pd", "quadrupole_coupling_size_MHz": 23.5, "highest_NQR_line_MHz": 6.77}, "Pd2": {"Vzz_1e21_V_per_m2": 1.14, "asymmetry": 0.63, "isotope": "105Pd", "quadrupole_coupling_size_MHz": 18.3, "highest_NQR_line_MHz": 5.14}, "In": {"Vzz_1e21_V_per_m2": -1.41, "asymmetry": 0.0, "Vzz_axis": "along c", "isotope": "115In", "quadrupole_coupling_size_MHz": 26.3, "highest_NQR_line_MHz": 4.38}, "Te": {"Vzz_1e21_V_per_m2": 0.46, "asymmetry": 0.0}}}, "structure": {"cell": {"a": 7.127, "c": 3.68}, "sites": [["Pd", "3f", 0.3895, 0, 0], ["Pd", "3g", 0.729, 0, 0.5], ["In", "1a", 0, 0, 0], ["Te", "2d", "1/3", "2/3", 0.5]], "relaxed_in": "r²SCAN", "starting_structure": "a calculated one from the Alexandria database"}, "ground_state": {"method": "r²SCAN", "program": "our DFT code", "energy_above_hull_meV_per_atom": 94, "magnetic_order": "none"}, "notes_on_the_results": {"notes": ["By Löwdin's projections, In's p orbital along the axis of Vzz holds 0.71 electrons, and the two across it 0.74 each on average. These counts move charge from anions to cations, so they compare only between sites with like neighbours, and to about 0.03 electron. In our tests an imbalance of under 0.2 electron followed the gradient poorly.", "The gradient at Pd1 and Pd2 is what is left of large parts that cancel. In our repeats of gradients over 0.3 × 10²¹ V/m² that passed our other checks, our DFT code's and VASP's sizes differed by over a quarter at 3 of 36 sites of Pd and 12 of 55 of Pt.", "At Pd1, Pd2 and Te, a coarser mesh of k-points may change the gradient by up to a quarter, or by 0.04 × 10²¹ V/m² where it is small."]}, "run_times": {"this_property": ["Our DFT code, r²SCAN single point with electric field gradients (9 atoms, 3,168 k-points): 41 s on 16 vCPUs (Intel Xeon).", "Our DFT code, r²SCAN single point with electric field gradients (9 atoms, 1,377 k-points): 69 s on 4 vCPUs (Intel Xeon).", "Our DFT code, r²SCAN single point (9 atoms, 686 k-points): 54 s on 4 vCPUs (Intel Xeon).", "Together these used 19 vCPU-minutes."]}}